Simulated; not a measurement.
{"formula": "C10H16Cl4N6Pd", "space_group": "P-1", "property": "effective masses", "method": {"name": "r²SCAN+rVV10 without spin–orbit coupling or phonons, as the bare bands' conductivity masses, averaged over each edge's carriers at 300 K", "program": "The DFT code and BoltzTraP2 26.3.1"}, "notes": ["A carrier's mass is the harmonic mean over directions.", "The distance to the next band is the least at one k-point, among the states within 0.1 eV of the edge.", "Values are capped at 50 mₑ. A heavier mass is only rough, and the interpolation's noise can make it far too light.", "Coordinates of k are in the reciprocal axes of the conventional cell."], "caution": "Some of these results are doubtful; see the notes after them.", "structure": {"cell": {"a": 6.794, "b": 7.839, "c": 7.812, "alpha": 101.6, "beta": 104.5, "gamma": 92.65}, "sites": [["Pd", "1a", 0, 0, 0], ["C", "2i", 0.2472, 0.2912, 0.4994], ["C", "2i", 0.2551, 0.4384, 0.6338], ["C", "2i", 0.3923, 0.7197, 0.3986], ["C", "2i", 0.4208, 0.2113, 0.4791], ["C", "2i", 0.4447, 0.5088, 0.7521], ["N", "2i", 0.2123, 0.7811, 0.4042], ["N", "2i", 0.3885, 0.5756, 0.2664], ["N", "2i", 0.474, 0.6531, 0.8835], ["H", "2i", 0.0937, 0.7565, 0.2912], ["H", "2i", 0.101, 0.2363, 0.4058], ["H", "2i", 0.1209, 0.5023, 0.6489], ["H", "2i", 0.2114, 0.8872, 0.5018], ["H", "2i", 0.2503, 0.5202, 0.1821], ["H", "2i", 0.3569, 0.7273, 0.8882], ["H", "2i", 0.3842, 0.2895, 0.0468], ["H", "2i", 0.4149, 0.0988, 0.3713], ["Cl", "2i", 0.0093, 0.7006, 0.9582], ["Cl", "2i", 0.2153, 0.0157, 0.8149]], "relaxed_in": "r²SCAN+rVV10", "starting_structure": "a measured one from the Crystallography Open Database"}, "values": {"electron_mass_mₑ": 1.8, "electron_masses_by_direction_mₑ": {"along b": 0.6, "at 18° from [10−1]": "over 50", "at 18° from the normal to the bc plane": "over 50"}, "electron_density_of_states_mass_mₑ": 7.9, "effective_density_of_conduction_states_at_300_K_per_cm3": 5.6e+20, "conduction_bottom_at": "zone-boundary point k = (0, 0, 0.5)", "distance_to_the_next_conduction_band_eV": 1.43, "hole_mass_mₑ": 5.3, "hole_masses_by_direction_mₑ": {"at 21° from [1−10]": 3.1, "at 13° from [110]": 4.3, "at 2° from the normal to the ab plane": "over 50"}, "hole_density_of_states_mass_mₑ": 6.5, "effective_density_of_valence_states_at_300_K_per_cm3": 4.2e+20, "valence_top_at": "zone-boundary point k = (0, 0.5, 0)", "distance_to_the_next_valence_band_eV": 0.05}, "ground_state": {"method": "r²SCAN+rVV10", "program": "dft", "energy_above_hull_meV_per_atom": 160, "magnetic_order": "none"}, "notes_on_the_results": {"notes": ["Electrons, whose edge lies at the zone-boundary point k = (0, 0, 0.5): 0.60 mₑ along b, 190 at 18° from [10−1] and 1200 at 18° from the normal to the bc plane, with a harmonic mean of 1.78. Their density-of-states mass, with all bands and valleys, is 7.90 mₑ. At the edge's own wavevector, the next band lies 1.55 eV higher. Among the states within 0.1 eV of the edge, that vertical distance falls to about 1.43 eV.", "Holes, whose edge lies at the zone-boundary point k = (0, 0.5, 0): 3.15 mₑ at 21° from [1−10], 4.29 at 13° from [110] and 80 at 2° from the normal to the ab plane, with a harmonic mean of 5.33. Their density-of-states mass, with all bands and valleys, is 6.52 mₑ. At the edge's own wavevector, the next band lies 0.17 eV lower. Among the states within 0.1 eV of the edge, that vertical distance falls to about 0.05 eV.", "HSE06 puts the conduction bottom at zone-boundary point k = (0.5, 0, −0.5), so the electrons' masses may differ from these.", "HSE06 puts the valence top at zone-boundary point k = (0, 0.5, −0.5), so the holes' masses may differ from these.", "The gap of these bands, 1.43 eV, is well under HSE06's with spin–orbit coupling, 2.38, so their edges may be other states than the real ones, or have other shapes.", "The remaining notes are on the crystal's structure and ground state.", "In our tests on crystals of molecules, so narrow a gap in r²SCAN+rVV10 was typically 25 to 40% narrower than HSE06's."], "on_the_method": {"known_error": "We have no test on crystals of molecules or on bands as narrow as its holes', whose masses depend strongly on the functional, and whose real carriers often hop as small polarons."}}, "run_times": {"this_property": ["r²SCAN+rVV10 single point with band energies, 6 runs (37 atoms, 36 k-points): from 8 s (bands at 2 k-points) to 26 s (bands at 320 k-points) on 16 vCPUs (AMD EPYC), summing to 1.8 min.", "BoltzTraP2, band interpolation and Boltzmann transport (37 atoms, 3 bands, 610 irreducible k-points): 8 s on 4 vCPUs (AMD EPYC).", "Together these used 29 vCPU-minutes."]}}